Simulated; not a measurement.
{"formula": "La3SbN2", "space_group": "Pmmn", "property": "quasiparticle band gap", "method": {"name": "G₀W₀ from HSE06, without phonons or spin–orbit coupling, but for the values that name the coupling", "program": "dft"}, "notes": ["For the gap with spin–orbit coupling, each band edge is moved as the coupling moves it in r²SCAN.", "The DFT code gives the quasiparticle levels, and our own scripts extrapolate them in plane waves and k-points and interpolate them onto a denser mesh of k-points."], "caution": "Some of these results are doubtful; see the notes after them.", "structure": {"origin_choice": 2, "cell": {"a": 4.385, "b": 12.608, "c": 5.341}, "sites": [["La", "2a", 0.25, 0.25, 0.2226], ["La", "4e", 0.25, 0.0258, 0.7498], ["Sb", "2b", 0.25, 0.75, 0.3077], ["N", "4e", 0.25, 0.0588, 0.1826]], "relaxed_in": "r²SCAN", "starting_structure": "a calculated one from the Alexandria database"}, "values": {"band_gap_eV": 0.37, "gap_type": "direct", "valence_top_at": "Γ", "conduction_bottom_at": "Γ", "least_direct_gap_eV": 0.37, "numerical_error_eV": 0.06, "quasiparticle_weight_at_valence_top": 0.75, "quasiparticle_weight_at_conduction_bottom": 0.76, "gap_between_the_same_states_in_HSE06_eV": 0.22, "gap_between_the_same_states_with_bare_exchange_eV": 4.1, "band_gap_with_spin_orbit_eV": 0.39, "least_direct_gap_with_spin_orbit_eV": 0.39}, "ground_state": {"method": "r²SCAN", "program": "dft", "energy_above_hull_meV_per_atom": 13, "band_gap_eV": 0.14, "band_gap_with_spin_orbit_eV": 0.15, "magnetic_order": "none"}, "notes_on_the_results": {"notes": ["On 60 k-points, with the screening and the empty bands cut off at 100 eV, G₀W₀'s gap is an unconverged 0.21 eV. Extrapolating the mesh, from 24 and 60 points, changes that by +0.03 eV. Extrapolating the basis, by runs with harder PAW files and cutoffs of up to 260 eV on a coarser mesh, and by a remainder that is fitted to higher cutoffs in small cells, changes it by +0.13 eV. The numerical error is about ±0.06 eV, mostly from the basis.", "A gap as narrow as HSE06's screens too strongly, and one step of GW from it is unreliable.", "Spin–orbit coupling changes r²SCAN's gap by under 0.02 eV.", "With the coupling, r²SCAN's least direct gap is 0.15 eV. Its bands are taken not to be inverted, since the states on the gap's two sides don't exchange their weights on the elements."], "on_the_method": {"known_error": "We have no test from so narrow a gap in HSE06, and in our tests on six crystals whose gaps in r²SCAN are too narrow to start from, G₀W₀ from HSE06 without spin–orbit coupling was 0.1 to 0.5 eV wider than the measured gap."}}, "run_times": {"this_property": ["G₀W₀@HSE06 quasiparticle energies with their ground state, 4 runs (12 atoms): from 36 s (4 k-points, 785 bands, 105 eV screening cutoff) to 3.1 min (4 k-points, 2,875 bands, 260 eV screening cutoff) on 16 vCPUs, summing to 7.0 min.", "G₀W₀@HSE06 quasiparticle energies with their ground state (12 atoms, 60 k-points, 729 bands, 100 eV screening cutoff): 93 s on 60 vCPUs (AMD EPYC).", "G₀W₀@HSE06 quasiparticle energies with their ground state (12 atoms, 4 k-points, 729 bands, 100 eV screening cutoff): 68 s on 4 vCPUs (Intel Xeon).", "r²SCAN single point with band energies, 3 runs (12 atoms): from 12 s (80 k-points, bands at 27 k-points) to 28 s (60 k-points, bands at 7 k-points) on 4 vCPUs (Intel Xeon), summing to 58 s.", "r²SCAN+SOC single point with band energies, 2 runs (12 atoms, 60 k-points): 8 s (bands at 7 k-points) and 24 s (with a search for the band edges over many further k-points) on 16 vCPUs.", "Together these used 3.7 vCPU-hours."]}}